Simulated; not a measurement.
{"formula": "Ge7Si9", "space_group": "P1", "property": "spin–orbit splittings at the band edges", "method": {"name": "r²SCAN with spin–orbit coupling", "program": "dft", "known_error": "In our tests on 11 semiconductors with no atom heavier than tellurium, r²SCAN's split-off energies were typically 5% under the measured ones (in Carrier and Wei, arXiv:cond-mat/0403409), while its gaps are usually too narrow, and its spin splittings have had only one test against measurement (Sakano et al., arXiv:1205.3005)."}, "notes": ["The bands, and so the gap, were made self-consistent with spin–orbit coupling, with no atom moved.", "Coordinates of k are in the reciprocal axes of the conventional cell."], "values": {"r²SCAN_gap_without_the_coupling_eV": 0.74, "r²SCAN_gap_with_the_coupling_eV": 0.69, "valence_top_at": "Γ", "conduction_bottom_at": "near k = (−0.19, 0.18, 0.19)", "valence_split_off_energy_eV": 0.16, "valence_spin_splitting_meV": 0, "valence_spin_splitting_coefficient_α_eV_Å": "under 0.05", "conduction_spin_splitting_meV": 0}, "structure": {"cell": {"a": 6.778, "b": 10.355, "c": 10.355, "alpha": 98.25, "beta": 102.58, "gamma": 102.58}, "sites": [["Ge", "1a", 0, 0, 0], ["Ge", "1a", 0.001, 0.6252, 0.8746], ["Ge", "1a", 0.0016, 0.3761, 0.1308], ["Ge", "1a", 0.1276, 0.186, 0.196], ["Ge", "1a", 0.1288, 0.4345, 0.9384], ["Ge", "1a", 0.1283, 0.8117, 0.0702], ["Ge", "1a", 0.1336, 0.5676, 0.3219], ["Ge", "1a", 0.5026, 0.1238, 0.88], ["Ge", "1a", 0.51, 0.2495, 0.2564], ["Ge", "1a", 0.5113, 0.5021, 0.0062], ["Ge", "1a", 0.5116, 0.8758, 0.1322], ["Ge", "1a", 0.6315, 0.19, 0.689], ["Ge", "1a", 0.6331, 0.8154, 0.5682], ["Ge", "1a", 0.635, 0.4425, 0.4465], ["Si", "1a", 0.0038, 0.7543, 0.26], ["Si", "1a", 0.0054, 0.1255, 0.3854], ["Si", "1a", 0.0078, 0.2476, 0.7504], ["Si", "1a", 0.0113, 0.502, 0.5099], ["Si", "1a", 0.0109, 0.8763, 0.6291], ["Si", "1a", 0.1274, 0.062, 0.8124], ["Si", "1a", 0.1317, 0.9403, 0.444], ["Si", "1a", 0.132, 0.3141, 0.5678], ["Si", "1a", 0.1339, 0.6906, 0.6904], ["Si", "1a", 0.502, 0.3783, 0.6312], ["Si", "1a", 0.5024, 0.0011, 0.5021], ["Si", "1a", 0.5032, 0.7501, 0.7552], ["Si", "1a", 0.5092, 0.6283, 0.3797], ["Si", "1a", 0.6256, 0.5641, 0.8143], ["Si", "1a", 0.6259, 0.9345, 0.9397], ["Si", "1a", 0.6287, 0.3118, 0.0672], ["Si", "1a", 0.6354, 0.6885, 0.1965], ["Si", "1a", 0.6358, 0.0628, 0.3214]], "relaxed_in": "r²SCAN", "starting_structure": "a calculated one from the Open Quantum Materials Database"}, "ground_state": {"method": "r²SCAN", "program": "dft", "energy_above_hull_meV_per_atom": 8, "magnetic_order": "none"}, "notes_on_the_results": {"notes": ["Without the coupling, the valence edge at Γ has three levels within 20 meV. With it, the second pair of levels there lies 12 meV lower than the first, and the third 163 meV lower. That fits one threefold level which the crystal field has split, with a split-off energy of 156 meV, though the levels' orbitals weren't examined.", "Without the coupling, the conduction edge isn't a threefold level that lies clear of the other bands, so it gets no split-off energy.", "Spins at the valence edge: the band's two branches lie within 1 meV of each other. Near Γ they have no splitting that is linear in k, or one with a coefficient under 0.05 eV Å. The fit gives about 0.023, which is too small to be resolved here.", "Spins at the conduction edge: the band's two branches lie within 1 meV of each other. The edge is a valley away from the k-points at which time reversal makes them meet, so it has no linear coefficient.", "The remaining notes are on the crystal's structure and ground state.", "At its size, the gap in r²SCAN is typically 20 to 40% too narrow, by our tests, and can be under half the real one."]}, "run_times": {"this_property": ["r²SCAN+SOC single point with band energies (32 atoms, 24 k-points, with a search for the band edges over many further k-points): 4.7 min on 16 vCPUs (AMD EPYC)."]}}